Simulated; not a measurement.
{"formula": "SnGeS3", "space_group": "P2_1/c", "property": "point defect", "of": {"defect": "interstitial H"}, "method": {"name": "DD-RSH-CAM supercell at one k-point, with the atoms held where r²SCAN+rVV10 left them after a search in PBEsol, and corrected for its size", "program": "VASP 6.6.1, with our DFT code for the band gap and the permittivities, and pydefect 0.10.1 for the correction", "known_error": "Hydrogen's levels were 0.13 eV from measured ones on average in eight semiconductors."}, "notes": ["Charges from +1 to −1 were calculated, in a supercell of 60 atoms whose images lie 10.1 Å apart. There, at one mean-value k-point, away from Γ, VASP relaxed twelve defect structures with PBEsol, and then, with r²SCAN+rVV10, the best at each charge that the defect held. A relaxation stops, often at its first step in the second functional, once it is predicted to gain under 4 meV more in the first or 8 meV in the second, and that gain is counted. One that runs out of steps may have up to 50 meV left. The size correction (after Kumagai and Oba) uses a static permittivity of 9 to 57 by axis.", "VASP then ran DD-RSH-CAM on four of the defect's structures and on the perfect cell, with the atoms held. Those are the states that were stable in r²SCAN or might become so, and the hybrid hasn't tested any other charge. The valence-band top is the perfect cell's highest level, moved by r²SCAN's step from its k-point to the true top, and the gap of 2.5 eV is DD-RSH-CAM's by our DFT code. These values leave out spin–orbit coupling, which hardly changes the ground state's gap. DD-RSH-CAM's share of exact exchange falls from 100% at short range to 14% at long range, which is the inverse of the crystal's electronic permittivity, and is half way between at 0.4 Å.", "Only its likeliest places were calculated, so a lower one may have been missed. Only the nearest neighbours are listed, so longer bonds may be left out.", "The remaining notes are on the crystal's structure and ground state.", "The gap in r²SCAN+rVV10 is typically 20 to 30% too narrow, by our tests."], "caution": "The crystal's structure or ground state is in some doubt; see the notes after the results.", "values": {"host_band_gap_eV": 2.45, "stable_charges": [1, -1], "transition_levels": [{"charges": "+1/-1", "above_valence_band_eV": 1.39, "below_conduction_band_eV": 1.06}]}, "structure": {"cell": {"a": 7.312, "b": 10.14, "c": 6.849, "beta": 105.2}, "sites": [["Sn", "4e", 0.1234, 0.0802, 0.2743], ["Ge", "4e", 0.3177, 0.7093, 0.4966], ["S", "4e", 0.0529, 0.6769, 0.9196], ["S", "4e", 0.2225, 0.5054, 0.415], ["S", "4e", 0.4907, 0.2159, 0.6873]], "relaxed_in": "r²SCAN+rVV10", "starting_structure": "a measured one from the Crystallography Open Database"}, "ground_state": {"method": "r²SCAN+rVV10", "program": "our DFT code", "energy_above_hull_meV_per_atom": 0, "magnetic_order": "none"}, "notes_on_the_results": {"notes": ["As the Fermi level rises through the gap, the defect's charge goes from +1 to −1. (+1/−1) lies 1.39 eV above the valence-band top and 1.06 eV below the conduction-band bottom. It takes more than one electron at once (negative U), and there the charge 0 lies 0.67 eV higher.", "Counting from the valence-band top, the study from r²SCAN+rVV10's energies, in HSE06's gap of 2.2 eV, has (+1/−1) at 1.11 eV. That puts (+1/−1) 1.05 eV below HSE06's conduction-band bottom.", "At a charge of +1, it has 1 S at 1.35 Å. At a charge of −1, it has 1 Ge at 1.57 Å.", "The remaining notes are on the crystal's structure and ground state.", "Learned potentials relaxed some other structures of this formula and put them higher, and DFT didn't calculate them, so one may still be lower."]}, "run_times": {"this_property": ["Our DFT code, r²SCAN DFPT permittivity and Born charges with their ground state (20 atoms, 32 k-points, further k-points of its own for the field's response): 51 s on 16 vCPUs (AMD EPYC).", "Our DFT code, RPA@r²SCAN dielectric matrix at one q-point with its ground state (20 atoms, 2 k-points, 2,044 empty bands, 150 eV screening cutoff): 61 s on 16 vCPUs (AMD EPYC).", "Our DFT code, DD-RSH-CAM single point (20 atoms, 24 k-points): 50 s on 32 vCPUs (AMD EPYC).", "Our DFT code, DD-RSH-CAM's screened stand-in single point with band energies (20 atoms, 24 k-points, bands at 2 k-points): 2.9 min on 32 vCPUs (AMD EPYC).", "Our DFT code, r²SCAN single point (20 atoms, 20 k-points): 8 s on 4 vCPUs (AMD EPYC).", "Our DFT code, r²SCAN single point (20 atoms, 90 k-points): 15 s on 16 vCPUs (AMD EPYC).", "Our DFT code, r²SCAN single point with band energies, 2 runs (20 atoms, 20 k-points): 9 s (bands at 30 k-points) and 16 s (bands at 78 k-points) on 16 vCPUs (AMD EPYC).", "Our DFT code, r²SCAN single point with band energies (20 atoms, 20 k-points, bands at 10 k-points): 10 s on 4 vCPUs (AMD EPYC).", "Our DFT code, HSE06 single point with band energies (20 atoms, 24 k-points, bands at 2 k-points): 2.1 min on 32 vCPUs (AMD EPYC).", "Our DFT code, r²SCAN single point with band energies (20 atoms, 40 k-points, bands at 4 k-points): 20 s on 4 vCPUs (AMD EPYC).", "Our DFT code, r²SCAN DFPT Γ-point phonons, permittivity and Born charges with their ground state (20 atoms, 32 k-points, further k-points of its own for the field's response): 88 s on 16 vCPUs (AMD EPYC).", "Our DFT code, r²SCAN DFPT Γ-point phonons with their ground state (20 atoms, 120 k-points): 2.5 min on 16 vCPUs (AMD EPYC).", "pydefect, finite-size charge corrections, 17 runs: 2 to 6 s each on 4 vCPUs (AMD EPYC), summing to 57 s.", "Its runs, timed or not, include those on the perfect crystal, and the semilocal search for the defect's structures."]}}